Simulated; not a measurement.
{"formula": "YPd2Au5", "space_group": "Pbam", "property": "Mössbauer parameters", "of": {"nucleus": "197Au"}, "method": {"name": "r²SCAN", "program": "dft", "known_error": "Those of linear gold(I) were 11 to 38% too small, and those of square-planar gold(III) up to 1.9 mm/s off, most of all where the measured one is near zero."}, "notes": ["Spin–orbit coupling is left out, which can move the gradients at and beside Au. In our tests it moved some heavy elements' by next to nothing, and Bi's in Bi₂Se₃ by over half.", "Where the asymmetry is near 1, the signs and Vzz's axis say little."], "structure": {"cell": {"a": 5.851, "b": 11.697, "c": 4.162}, "sites": [["Y", "2a", 0, 0, 0], ["Pd", "4h", 0.2458, 0.376, 0.5], ["Au", "2c", 0, 0.5, 0], ["Au", "4g", -0.0013, 0.2495, 0], ["Au", "4h", 0.2446, 0.629, 0.5]], "relaxed_in": "r²SCAN", "starting_structure": "a calculated one from the Alexandria database"}, "values": {"sites": {"Au1": {"isomer_shift_mm_per_s": null, "quadrupole_splitting_mm_per_s": 2.53, "Vzz_1e21_V_per_m2": 23.6, "asymmetry": 0.26, "Vzz_axis": "towards a neighbouring Y"}, "Au2": {"isomer_shift_mm_per_s": null, "quadrupole_splitting_mm_per_s": 1.23, "Vzz_1e21_V_per_m2": 11.5, "asymmetry": 0.23, "Vzz_axis": "along its bonds to Au and Y"}, "Au3": {"isomer_shift_mm_per_s": null, "quadrupole_splitting_mm_per_s": -1.0, "Vzz_1e21_V_per_m2": -8.21, "asymmetry": 0.96, "Vzz_axis": "at 46° to its shortest bond (to Pd)"}}}, "ground_state": {"method": "r²SCAN", "program": "dft", "energy_above_hull_meV_per_atom": 15, "magnetic_order": "none"}, "notes_on_the_results": {"notes": ["The parameters are for atoms at rest. Velocities are for the γ ray of 77.3 keV. The splitting has the sign of eQVzz, for the ground level's tabulated quadrupole moment Q of +547 mb (Stone, IAEA, INDC(NDS)-0833, 2021). A site's number counts its element's sites in the structure's order.", "At Au1 the isomer shift comes out as +2.05 mm/s.", "At Au2 the isomer shift comes out as +0.78 mm/s.", "At Au3 the isomer shift comes out as +1.76 mm/s.", "By Löwdin's projections in the DFT code, Au1's d orbitals hold 9.71 electrons, and dxy + dx²−y² − (dxz + dyz)/2 − dz² is +0.07, with z along the axis of Vzz; Au2's d orbitals hold 9.75 electrons, and dxy + dx²−y² − (dxz + dyz)/2 − dz² is +0.04, with z along the axis of Vzz; Au3's d orbitals hold 9.69 electrons, and dxy + dx²−y² − (dxz + dyz)/2 − dz² is −0.02, with z along the axis of Vzz. These counts move charge from anions to cations, so they compare only between sites with like neighbours, and to about 0.03 electron. A positive imbalance makes Vzz more positive, but uneven p orbitals, which aren't counted, often outweigh it.", "The isomer shift is against a source in Pt, from the density at the nucleus by a straight line that is fitted to the measured shifts of 12 sites. It misses those by nearly a fifth of their range, so the shift isn't given as a value."]}, "run_times": {"this_property": ["r²SCAN single point with electric field gradients (16 atoms, 640 k-points): 3.9 min on 4 vCPUs (Intel Xeon).", "r²SCAN single point with electric field gradients on a coarser k-mesh as a check (16 atoms, 288 k-points): 80 s on 4 vCPUs (Intel Xeon).", "r²SCAN single point (16 atoms, 288 k-points): 17 s on 16 vCPUs (AMD EPYC).", "Together these used 26 vCPU-minutes."]}}